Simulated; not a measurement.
{"material": "CaMg₂ on Si(111)", "family": "metallic compounds on silicon and germanium", "design": {"semiconductor": "Si", "face": "(111)", "contact": "CaMg2"}, "name": "CaMg₂ on Si(111)", "semiconductor": "Si", "semiconductor_face": "(111)", "contact": "CaMg2", "contact_structure": "relaxed from COD 4313238", "contact_space_group": "P6_3/mmc", "spin": "none, so any magnetic order is left out", "terminating_element": null, "segregated_element": null, "method": "Periodic cells of alternating semiconductor and contact, each with two interfaces and its own orientation of the contact, which takes the strain. The learned potential PET-MAD chose each cell's endings and arrangement. Our DFT code then relaxed all but the semiconductor's middle in r²SCAN (PAW, 480 eV). A barrier joins r²SCAN's Fermi level to the bulk's HSE06 band edges through the electrostatic potential in that middle, with spin–orbit coupling in the valence edge. It and the interface energy are means of the cell's two interfaces. The interface energy is against the bulk semiconductor and the strained contact, whose strain energy is the learned potential's, at the chemical potentials given, which are in the middle of any range that is left free, and against the pure element for any added atoms. That with no reservoir has each cell at the potentials that favour it least, of those that the two crystals allow. A relaxation has settled once its forces are under 0.12 eV/Å and the next step promises under 0.03 eV, or once they are under 0.35 eV/Å and two steps have gained under 0.03 eV.", "check_against_measurements": {"summary": "This method failed its comparison with measurements on such contacts. Against published barriers of 12 compound contacts on Si and Ge, half of them sputtered nitrides and most with one reading, it was 0.30 eV off (root mean square). The difference between two contacts was 0.36 eV off, which is worse than the 0.26 eV of predicting none, and had the right sign in only 7 of 18 pairs that differ by 0.2 eV or more. Three of the nitrides, including the worst miss, had an amorphous layer at the interface, which the calculation lacks, but it fails without them too. SiGe and interface energies are unchecked. So these values are this method's, and aren't known to be a real contact's.", "properties": {}}, "notes": ["with one cell, the barrier is that of the arrangement found, and another search could give a different one", "every interface is clean and at 0 K; the search lets the outer 3 to 4 Å of each crystal mix, which for a reactive metal can take up most or all of the contact, as that may be only 11 Å thick", "the search is short and can miss the lowest arrangement, and the barriers have no image lowering or band bending", "the k-mesh is shifted to leave out the zone's centre, so states at a band's very edge aren't sampled; a negative barrier means that the Fermi level lies in the band, and its size is rough", "VASP supplied the band edges' small steps from the k-mesh to the true extrema, and the spin–orbit shift"], "electron_barrier_eV": 0.3, "hole_barrier_eV": 0.82, "hse06_band_gap_eV": 1.12, "interface_energy_J_per_m2": 0.06, "interface_energy_with_no_reservoir_J_per_m2": 0.12, "values_are": "means over the cells", "cells_without_a_result": 0, "barrier_standard_error_eV": 0.14, "barrier_standard_error_is": "from the 0.14 eV by which such a contact's cells usually scatter", "chemical_potentials_against_the_elements_eV": {"Si": 0.0, "Ca": -0.2, "Mg": -0.1}, "cells": [{"contact_face": "(0001)", "contact_strains_percent": [-5.6, -5.6], "area_angstrom2": 89.7, "formula": "Ca22Mg38Si113", "electron_barrier_eV": 0.3, "hole_barrier_eV": 0.82, "interface_energy_J_per_m2": 0.06, "rough_electron_barriers_at_the_semiconductors_upper_and_lower_faces_from_the_field_in_its_middle_eV": [0.23, 0.37], "k_mesh": [4, 4, 1], "largest_force_eV_per_angstrom": 0.028, "relaxation_settled": true, "thickest_mixed_layer_angstrom": 0.7, "contact_atoms": 60, "contact_atoms_over_3.6_angstrom_from_the_semiconductors": 42, "structure_from_the_learned_potential": {"lattice_angstrom": [[-1.923, 9.993, 0.0], [-7.693, -6.662, 0.0], [0.453, -2.201, 42.982]], "species": ["Mg", "Mg", "Mg", "Mg", "Mg", "Mg", "Mg", "Mg", "Mg", "Ca", "Ca", "Ca", "Si", "Mg", "Mg", "Mg", "Ca", "Ca", "Si", "Si", "Si", "Si", "Si", "Si", "Si", "Si", "Si", "Si", "Si", "Si", "Si", "Si", "Si", "Si", "Si", "Si", "Si", "Si", "Si", "Si", "Si", "Si", "Si", "Si", "Si", "Si", "Si", "Si", "Si", "Si", "Si", "Si", "Si", "Si", "Si", "Si", "Si", "Si", "Si", "Si", "Si", "Si", "Si", "Si", "Si", "Si", "Si", "Si", "Si", "Si", "Si", "Si", "Si", "Si", "Si", "Si", "Si", "Si", "Si", "Si", "Si", "Si", "Si", "Si", "Si", "Si", "Si", "Si", "Si", "Si", "Si", "Si", "Si", "Si", "Si", "Si", "Si", "Si", "Si", "Si", "Si", "Si", "Si", "Si", "Si", "Si", "Si", "Si", "Si", "Si", "Si", "Si", "Si", "Si", "Si", "Si", "Si", "Si", "Si", "Si", "Si", "Si", "Si", "Si", "Si", "Si", "Si", "Si", "Si", "Si", "Ca", "Ca", "Mg", "Ca", "Mg", "Ca", "Ca", "Mg", "Mg", "Mg", "Mg", "Mg", "Mg", "Mg", "Mg", "Mg", "Ca", "Ca", "Ca", "Mg", "Mg", "Mg", "Ca", "Ca", "Ca", "Mg", "Mg", "Mg", "Mg", "Mg", "Mg", "Mg", "Mg", "Mg", "Ca", "Ca", "Ca", "Mg", "Mg", "Mg", "Ca", "Ca", "Ca"], "cartesian_positions_angstrom": [[-7.021, 2.201, -16.335], [-6.1, 4.991, -16.342], [-4.145, 2.796, -16.343], [-2.248, 8.312, -16.316], [-3.194, -2.199, -16.324], [-2.208, 0.546, -16.315], [-1.27, 3.346, -16.262], [-6.09, -2.786, -16.267], [-7.982, -0.561, -16.25], [-7.127, -5.753, -14.202], [-3.319, 5.716, -14.211], [-4.892, 0.025, -14.195], [-1.911, -1.115, -13.944], [-4.425, -3.139, -13.696], [-8.519, 1.048, -13.683], [-2.397, 2.093, -13.685], [-5.764, 3.331, -13.467], [-7.675, -2.218, -13.252], [-1.914, -1.109, -11.519], [-1.932, 5.642, -11.484], [-7.75, -4.5, -11.481], [-5.674, -1.136, -11.479], [-5.729, 5.553, -11.434], [-3.854, 2.194, -11.434], [-7.7, 2.249, -11.43], [-7.64, -0.004, -10.62], [-5.787, -3.364, -10.622], [-1.931, 3.374, -10.624], [-3.838, 6.697, -10.603], [-3.806, -0.014, -10.6], [-1.942, 9.977, -10.603], [-5.76, 3.333, -10.55], [-7.677, -0.007, -8.256], [-5.777, -3.334, -8.257], [-1.915, 3.346, -8.258], [-3.838, 6.679, -8.245], [-1.932, 9.99, -8.244], [-3.828, -0.008, -8.242], [-5.763, 3.333, -8.208], [-7.688, -2.22, -7.462], [-1.908, 7.772, -7.463], [-1.92, 1.122, -7.463], [-7.702, 4.444, -7.463], [-3.848, -2.226, -7.463], [-5.758, 1.098, -7.463], [-3.832, 4.455, -7.463], [-7.693, -2.221, -5.104], [-1.923, 7.773, -5.104], [-5.77, 1.11, -5.104], [-7.693, 4.442, -5.104], [-1.923, 1.11, -5.104], [-3.846, 4.442, -5.104], [-3.846, -2.221, -5.104], [-5.77, -1.11, -4.318], [-7.693, 2.221, -4.318], [-3.846, 2.221, -4.318], [-5.77, 5.552, -4.318], [-7.693, -4.442, -4.318], [-1.923, 5.552, -4.318], [-1.923, -1.11, -4.318], [-5.77, -1.11, -1.963], [-7.693, 2.221, -1.963], [-3.846, 2.221, -1.963], [-5.77, 5.552, -1.963], [-7.693, -4.442, -1.963], [-1.923, 5.552, -1.963], [-1.923, -1.11, -1.963], [-3.846, 0.0, -1.178], [-5.77, 3.331, -1.178], [-1.923, 3.331, -1.178], [-3.846, 6.662, -1.178], [-5.77, -3.331, -1.178], [-7.693, 0.0, -1.178], [-1.923, 9.993, -1.178], [-3.846, 0.0, 1.178], [-5.77, 3.331, 1.178], [-1.923, 3.331, 1.178], [-3.846, 6.662, 1.178], [-5.77, -3.331, 1.178], [-7.693, 0.0, 1.178], [-1.923, 9.993, 1.178], [-1.923, 1.11, 1.963], [-3.846, 4.442, 1.963], [-7.693, -2.221, 1.963], [-1.923, 7.773, 1.963], [-3.846, -2.221, 1.963], [-5.77, 1.11, 1.963], [-7.693, 4.442, 1.963], [-1.923, 1.11, 4.318], [-3.846, 4.442, 4.318], [-7.693, -2.221, 4.318], [-1.923, 7.773, 4.318], [-3.846, -2.221, 4.318], [-5.77, 1.11, 4.318], [-7.693, 4.442, 4.318], [-7.693, -4.442, 5.104], [-1.923, 5.552, 5.104], [-5.77, -1.11, 5.104], [-7.693, 2.221, 5.104], [-1.923, -1.11, 5.104], [-3.846, 2.221, 5.104], [-5.77, 5.552, 5.104], [-7.702, 2.218, 7.453], [-5.777, 5.55, 7.464], [-1.932, -1.102, 7.464], [-1.924, 5.542, 7.465], [-3.84, 2.209, 7.464], [-5.79, -1.109, 7.467], [-7.698, -4.428, 7.471], [-5.767, 3.314, 8.201], [-3.842, 6.662, 8.204], [-7.691, -6.648, 8.219], [-3.87, -0.012, 8.244], [-7.712, 0.009, 8.249], [-5.773, -3.325, 8.25], [-1.932, 3.328, 8.272], [-3.826, 6.675, 10.545], [-5.76, 3.271, 10.545], [-7.686, -6.632, 10.573], [-3.914, -0.035, 10.608], [-7.732, 0.053, 10.619], [-5.753, -3.326, 10.619], [-1.942, 3.343, 10.661], [-1.97, 1.05, 11.417], [-3.929, 4.481, 11.432], [-7.623, 4.406, 11.43], [-7.679, -2.166, 11.463], [-1.988, 7.848, 11.487], [-3.777, -2.271, 11.497], [-5.812, 1.102, 11.539], [-7.662, -4.465, 13.238], [-2.039, 5.619, 13.425], [-5.847, 5.421, 13.452], [-3.831, 2.291, 13.492], [-2.01, -0.88, 13.49], [-5.598, -1.272, 13.617], [-7.892, 2.239, 13.805], [-7.538, 5.105, 16.093], [-4.55, 5.482, 16.165], [-7.665, -2.735, 16.19], [-0.83, 1.044, 16.184], [-3.749, 0.429, 16.212], [-3.688, 8.257, 16.298], [-5.624, 2.783, 16.321], [-6.651, 0.081, 16.391], [-1.746, 6.202, 16.562], [-4.694, -2.23, 18.111], [-8.497, 2.304, 18.187], [-2.741, 3.293, 18.106], [-7.856, -1.12, 18.958], [-2.106, -0.002, 18.844], [-5.937, 4.485, 18.829], [-7.234, -4.417, 19.531], [-3.376, 6.671, 19.564], [-5.306, 1.115, 19.549], [-6.267, 6.132, 21.466], [-8.193, 0.585, 21.523], [-2.421, 1.695, 21.443], [-3.385, -1.108, 21.472], [-7.242, 3.344, 21.449], [-1.466, 4.442, 21.523], [-6.25, -1.662, 21.492], [-2.41, 9.456, 21.481], [-4.332, 3.9, 21.467], [-7.224, -4.43, 23.442], [-3.385, 6.678, 23.445], [-5.3, 1.13, 23.387], [-7.845, -1.106, 24.095], [-2.096, 0.042, 24.071], [-5.965, 4.446, 24.067], [-4.656, -2.204, 24.763], [-8.514, 2.23, 24.769], [-2.74, 3.353, 24.766]]}, "structure_relaxed_in_r2scan": {"lattice_angstrom": [[-1.923, 9.993, 0.0], [-7.693, -6.662, 0.0], [0.46, -2.216, 42.914]], "species": ["Mg", "Mg", "Mg", "Mg", "Mg", "Mg", "Mg", "Mg", "Mg", "Ca", "Ca", "Ca", "Si", "Mg", "Mg", "Mg", "Ca", "Ca", "Si", "Si", "Si", "Si", "Si", "Si", "Si", "Si", "Si", "Si", "Si", "Si", "Si", "Si", "Si", "Si", "Si", "Si", "Si", "Si", "Si", "Si", "Si", "Si", "Si", "Si", "Si", "Si", "Si", "Si", "Si", "Si", "Si", "Si", "Si", "Si", "Si", "Si", "Si", "Si", "Si", "Si", "Si", "Si", "Si", "Si", "Si", "Si", "Si", "Si", "Si", "Si", "Si", "Si", "Si", "Si", "Si", "Si", "Si", "Si", "Si", "Si", "Si", "Si", "Si", "Si", "Si", "Si", "Si", "Si", "Si", "Si", "Si", "Si", "Si", "Si", "Si", "Si", "Si", "Si", "Si", "Si", "Si", "Si", "Si", "Si", "Si", "Si", "Si", "Si", "Si", "Si", "Si", "Si", "Si", "Si", "Si", "Si", "Si", "Si", "Si", "Si", "Si", "Si", "Si", "Si", "Si", "Si", "Si", "Si", "Si", "Si", "Ca", "Ca", "Mg", "Ca", "Mg", "Ca", "Ca", "Mg", "Mg", "Mg", "Mg", "Mg", "Mg", "Mg", "Mg", "Mg", "Ca", "Ca", "Ca", "Mg", "Mg", "Mg", "Ca", "Ca", "Ca", "Mg", "Mg", "Mg", "Mg", "Mg", "Mg", "Mg", "Mg", "Mg", "Ca", "Ca", "Ca", "Mg", "Mg", "Mg", "Ca", "Ca", "Ca"], "cartesian_positions_angstrom": [[-7.026, 2.204, -16.334], [-6.084, 4.989, -16.352], [-4.159, 2.761, -16.346], [-2.244, 8.314, -16.305], [-3.19, -2.198, -16.318], [-2.214, 0.537, -16.318], [-1.27, 3.344, -16.262], [-6.082, -2.77, -16.266], [-7.974, -0.56, -16.248], [-7.163, -5.735, -14.233], [-3.284, 5.73, -14.248], [-4.91, -0.018, -14.259], [-1.908, -1.119, -13.934], [-4.419, -3.148, -13.69], [-8.509, 1.059, -13.68], [-2.431, 2.085, -13.689], [-5.766, 3.317, -13.475], [-7.683, -2.22, -13.25], [-1.919, -1.11, -11.511], [-1.941, 5.618, -11.475], [-7.738, -4.491, -11.472], [-5.698, -1.12, -11.475], [-5.737, 5.55, -11.418], [-3.857, 2.198, -11.415], [-7.705, 2.251, -11.414], [-7.659, -0.005, -10.623], [-5.786, -3.353, -10.626], [-1.927, 3.363, -10.621], [-3.842, 6.694, -10.603], [-3.814, -0.015, -10.604], [-1.947, 9.98, -10.599], [-5.765, 3.33, -10.547], [-7.686, -0.008, -8.258], [-5.776, -3.33, -8.262], [-1.915, 3.342, -8.257], [-3.836, 6.677, -8.245], [-1.937, 9.995, -8.243], [-3.837, -0.011, -8.245], [-5.766, 3.332, -8.205], [-7.688, -2.22, -7.459], [-1.911, 7.775, -7.461], [-1.926, 1.119, -7.461], [-7.703, 4.446, -7.464], [-3.846, -2.228, -7.462], [-5.764, 1.096, -7.464], [-3.832, 4.452, -7.463], [-7.693, -2.221, -5.104], [-1.923, 7.773, -5.104], [-5.77, 1.11, -5.104], [-7.693, 4.442, -5.104], [-1.923, 1.11, -5.104], [-3.846, 4.442, -5.104], [-3.846, -2.221, -5.104], [-5.77, -1.11, -4.318], [-7.693, 2.221, -4.318], [-3.846, 2.221, -4.318], [-5.77, 5.552, -4.318], [-7.693, -4.442, -4.318], [-1.923, 5.552, -4.318], [-1.923, -1.11, -4.318], [-5.77, -1.11, -1.963], [-7.693, 2.221, -1.963], [-3.846, 2.221, -1.963], [-5.77, 5.552, -1.963], [-7.693, -4.442, -1.963], [-1.923, 5.552, -1.963], [-1.923, -1.11, -1.963], [-3.846, 0.0, -1.178], [-5.77, 3.331, -1.178], [-1.923, 3.331, -1.178], [-3.846, 6.662, -1.178], [-5.77, -3.331, -1.178], [-7.693, 0.0, -1.178], [-1.923, 9.993, -1.178], [-3.846, 0.0, 1.178], [-5.77, 3.331, 1.178], [-1.923, 3.331, 1.178], [-3.846, 6.662, 1.178], [-5.77, -3.331, 1.178], [-7.693, 0.0, 1.178], [-1.923, 9.993, 1.178], [-1.923, 1.11, 1.963], [-3.846, 4.442, 1.963], [-7.693, -2.221, 1.963], [-1.923, 7.773, 1.963], [-3.846, -2.221, 1.963], [-5.77, 1.11, 1.963], [-7.693, 4.442, 1.963], [-1.923, 1.11, 4.318], [-3.846, 4.442, 4.318], [-7.693, -2.221, 4.318], [-1.923, 7.773, 4.318], [-3.846, -2.221, 4.318], [-5.77, 1.11, 4.318], [-7.693, 4.442, 4.318], [-7.693, -4.442, 5.104], [-1.923, 5.552, 5.104], [-5.77, -1.11, 5.104], [-7.693, 2.221, 5.104], [-1.923, -1.11, 5.104], [-3.846, 2.221, 5.104], [-5.77, 5.552, 5.104], [-7.697, 2.22, 7.456], [-5.774, 5.554, 7.466], [-1.931, -1.105, 7.465], [-1.923, 5.548, 7.465], [-3.84, 2.212, 7.462], [-5.781, -1.11, 7.464], [-7.697, -4.432, 7.468], [-5.763, 3.32, 8.221], [-3.84, 6.663, 8.235], [-7.693, -6.654, 8.233], [-3.863, -0.006, 8.254], [-7.702, 0.005, 8.254], [-5.773, -3.328, 8.261], [-1.928, 3.331, 8.274], [-3.828, 6.684, 10.584], [-5.757, 3.279, 10.568], [-7.686, -6.636, 10.587], [-3.906, -0.026, 10.618], [-7.72, 0.049, 10.618], [-5.75, -3.325, 10.626], [-1.932, 3.345, 10.651], [-1.963, 1.067, 11.414], [-3.905, 4.471, 11.435], [-7.627, 4.405, 11.429], [-7.676, -2.164, 11.452], [-1.956, 7.841, 11.49], [-3.791, -2.25, 11.502], [-5.809, 1.103, 11.539], [-7.642, -4.456, 13.239], [-2.043, 5.627, 13.446], [-5.858, 5.462, 13.49], [-3.841, 2.292, 13.527], [-2.024, -0.844, 13.546], [-5.59, -1.275, 13.664], [-7.912, 2.245, 13.858], [-7.534, 5.101, 16.085], [-4.537, 5.477, 16.196], [-7.652, -2.736, 16.191], [-0.814, 1.029, 16.175], [-3.752, 0.419, 16.236], [-3.693, 8.235, 16.319], [-5.62, 2.776, 16.356], [-6.647, 0.09, 16.428], [-1.742, 6.204, 16.571], [-4.704, -2.234, 18.125], [-8.498, 2.32, 18.183], [-2.722, 3.275, 18.085], [-7.857, -1.125, 18.945], [-2.106, 0.002, 18.822], [-5.942, 4.479, 18.818], [-7.245, -4.416, 19.511], [-3.382, 6.661, 19.54], [-5.314, 1.122, 19.524], [-6.287, 6.133, 21.453], [-8.209, 0.585, 21.5], [-2.434, 1.697, 21.4], [-3.403, -1.103, 21.451], [-7.258, 3.342, 21.409], [-1.483, 4.447, 21.501], [-6.262, -1.661, 21.46], [-2.418, 9.454, 21.463], [-4.342, 3.895, 21.454], [-7.232, -4.435, 23.382], [-3.383, 6.674, 23.434], [-5.3, 1.12, 23.331], [-7.829, -1.117, 24.049], [-2.101, 0.034, 24.029], [-5.968, 4.429, 24.028], [-4.672, -2.204, 24.714], [-8.494, 2.222, 24.715], [-2.739, 3.331, 24.71]]}}], "notes_on_the_results": {"notes": ["the search could add or remove atoms at the chemical potentials given, as if from a reservoir, and the interface energy includes what that gained; had the two crystals been their only source, with pure elements left over, the same cells would give 0.12 J/m², or less if those elements reacted in turn"]}, "run_times": ["structure search with the learned potential PET-MAD (173 atoms): 946 s on 16 vCPUs (AMD EPYC).", "r²SCAN relaxation in our DFT code (173 atoms): 191 s on 16 vCPUs (AMD EPYC).", "r²SCAN single point in our DFT code (173 atoms): 794 s on 16 vCPUs (AMD EPYC)."]}